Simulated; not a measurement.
{"formula": "PbMgF6", "space_group": "R-3", "property": "Seebeck coefficient against doping and temperature", "of": {"carriers": "electrons"}, "method": {"name": "Boltzmann equation at a constant relaxation time, on HSE06's bands with spin–orbit coupling, as our own script fitted them to its levels and r²SCAN's", "program": "The DFT code and BoltzTraP2 26.3.1", "known_error": "In our only tests with gaps over 1 eV in r²SCAN, on three oxides and TiCoSb, whose gaps reach 2.2 eV, it fell short of all 14 measured coefficients, typically by a third."}, "notes": ["BoltzTraP2 interpolated the bands from 94 k-points that symmetry leaves distinct, and misses further points near the edges by about 2 meV.", "Each mass is that of one parabolic band with as many electrons and the same conductivity or Seebeck coefficient.", "The values without an axis are for grains of all orientations side by side.", "While one sign of carrier conducts, the coefficient depends on how the relaxation time changes with energy, and not on its length. The second set of values has scattering in proportion to the density of states, which in doped crystals missed measurements by more, nearly always falling short, and sometimes had the wrong sign.", "The highest power factor is sought among the dopings of 10¹⁷ to 10²¹ per cm³ that give the coefficient the carriers' own sign, and leave the Fermi level within 0.5 eV of the gap.", "Doping only moves the Fermi level in the static crystal's bands, which is crude at 10²¹ per cm³. Phonon drag and polarons are left out, and whether the crystal can be so doped or so heated isn't calculated.", "The remaining notes are on the crystal's structure and ground state.", "The gap of a halide in r²SCAN is typically 25 to 35% too narrow, by our tests."], "caution": "Some of these results are doubtful; see the notes after them.", "values": {"net_doping_per_cm3": [1e+18, 1e+19, 1e+20, 1e+21], "seebeck_coefficient_microvolt_per_K": {"300 K": [-467, -273, -106, -26], "600 K": [-559, -362, -177, -52], "900 K": [-614, -416, -225, -76]}, "seebeck_coefficient_with_scattering_by_density_of_states_microvolt_per_K": {"300 K": [-415, -224, -71, -6], "600 K": [-506, -309, -129, -15], "900 K": [-557, -359, -170, -26]}, "seebeck_coefficient_by_axis_microvolt_per_K": {"a": {"300 K": [-467, -273, -106, -26], "600 K": [-559, -362, -176, -51], "900 K": [-613, -415, -224, -75]}, "c": {"300 K": [-467, -273, -106, -27], "600 K": [-560, -362, -177, -53], "900 K": [-614, -417, -226, -77]}}, "conductivity_over_relaxation_time_1e18_per_ohm_m_s": {"300 K": [0.033, 0.33, 3.2, 24], "600 K": [0.031, 0.31, 3.0, 23], "900 K": [0.029, 0.29, 2.8, 22]}, "conductivity_over_relaxation_time_by_axis_1e18_per_ohm_m_s": {"a": {"300 K": [0.032, 0.31, 3.0, 23], "600 K": [0.03, 0.3, 2.9, 22], "900 K": [0.028, 0.28, 2.7, 21]}, "c": {"300 K": [0.037, 0.37, 3.5, 27], "600 K": [0.035, 0.35, 3.4, 26], "900 K": [0.033, 0.32, 3.2, 25]}}, "fermi_level_above_the_conduction_band_bottom_eV": {"300 K": [-0.08, -0.01, 0.09, 0.38], "600 K": [-0.21, -0.09, 0.06, 0.37], "900 K": [-0.36, -0.18, 0.02, 0.35]}, "conductivity_mass_in_electron_masses": {"300 K": [0.85, 0.85, 0.89, 1.2], "600 K": [0.9, 0.9, 0.93, 1.2], "900 K": [0.96, 0.97, 0.99, 1.3]}, "seebeck_mass_in_electron_masses": {"300 K": [0.82, 0.82, 0.83, 0.88], "600 K": [0.83, 0.83, 0.84, 0.88], "900 K": [0.85, 0.85, 0.85, 0.87]}, "highest_power_factor_over_relaxation_time_1e10_W_per_m_K2_s": {"300 K": 3.7, "600 K": 9.8, "900 K": 17}, "doping_at_that_power_factor_per_cm3": {"300 K": 6e+19, "600 K": 2e+20, "900 K": 3e+20}, "seebeck_coefficient_at_that_power_factor_microvolt_per_K": {"300 K": -136, "600 K": -139, "900 K": -146}, "gap_of_these_bands_eV": 5.46}, "structure": {"cell": {"a": 5.185, "c": 14.162}, "sites": [["Pb", "3a", 0, 0, 0], ["Mg", "3b", 0, 0, 0.5], ["F", "18f", 0.0093, 0.3714, 0.2482]], "relaxed_in": "r²SCAN", "starting_structure": "a measured one from the Crystallography Open Database"}, "ground_state": {"method": "r²SCAN", "program": "dft", "energy_above_hull_meV_per_atom": 0, "magnetic_order": "none"}, "notes_on_the_results": {"notes": ["The bands are r²SCAN's, corrected by a fit to HSE06's own levels at 69 k-points. Near the edges the fit misses a point that is left out of it by about 11 meV, on average.", "The bands have a gap of 5.46 eV, against a gap of 4.08 eV in r²SCAN with spin–orbit coupling.", "Within 0.3 eV of their bottom, the conduction bands have minima at Γ (one valley). Near the valence band's top the fit misses one of HSE06's own levels by 56 meV.", "The remaining notes are on the crystal's structure and ground state.", "Learned potentials relaxed some other structures of this formula and put them higher, and DFT didn't calculate them, so one may still be lower."]}, "run_times": {"this_property": ["r²SCAN+SOC single point with band energies, 2 runs (8 atoms, 98 k-points): 12 s (bands at 60 k-points) and 19 s (bands at 66 k-points) on 16 vCPUs (Intel Xeon).", "r²SCAN+SOC single point with band energies, 2 runs (8 atoms, 98 k-points): 16 s (bands at 14 k-points) and 16 s (bands at 12 k-points) on 4 vCPUs (Intel Xeon).", "Gaussian-process model of a hybrid's correction to the bands, 4 runs: 1 to 2 s each on 4 vCPUs (AMD EPYC), summing to 5 s.", "HSE06+SOC single point with band energies, 3 runs (8 atoms, 4×4×4 k-mesh, light settings): from 37 s (bands at 21 k-points) to 2.7 min (bands at 17 k-points) on 16 vCPUs, summing to 4.2 min.", "BoltzTraP2, band interpolation and Boltzmann transport (8 atoms, 12 bands, 94 irreducible k-points): 7 s on 4 vCPUs (AMD EPYC).", "BoltzTraP2, band interpolation and search for valleys (8 atoms, 12 bands, 94 irreducible k-points): 2 s on 4 vCPUs (AMD EPYC).", "Together these used 78 vCPU-minutes."]}}